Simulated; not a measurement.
{"formula": "Ca2LaRuO6", "space_group": "P-1", "property": "lattice thermal conductivity", "of": {"temperature_K": 600}, "method": {"name": "the phonons' Boltzmann equation with three-phonon, four-phonon and isotope scattering but none by spins, and wave-like tunnelling between branches, on forces from r²SCAN", "program": "The DFT code, phono3py 4.13 and FourPhonon 1.3, with our own scripts for the force constants", "known_error": "In our test of r²SCAN near 300 K on 7 crystals with such strongly damped phonons, it was typically a factor of 1.4 from the measured value, and mostly too low. None of those was a metal or a magnet, or held hydrogen."}, "notes": ["The crystal is taken as perfectly ordered, and any mixing of its elements on one kind of site, as in a solid solution, would usually lower the conductivity, and greatly if their masses differ widely.", "The conductivity is a mean over directions, for the perfect lattice as it is at 0 K, whether or not that survives to this temperature.", "The force constants were fitted to the forces in 70 randomly displaced supercells, with Born charges found by perturbation theory with PBEsol+U, on the crystal as relaxed in that, with a U of 3.5 eV on Ru.", "The forces are those of the antiferromagnetic state that was calculated, at 0 K. Heat that the spins carry is left out, and so is their scattering of phonons. That scattering would lower the lattice's part, above all where the spins are disordered. In our test at 300 K, MnF₂, MnO and MnTe, and NiO and Fe₂O₃ with a U, came out at 0.7 to 1.4 times their measured conductivities, but Cr₂O₃ at 3.4 times.", "The strongest bonds set the cubic forces' share, which says little of a loosely held atom.", "The carriers' medians are weighted by the heat that each mode carries, and that of the free path needn't be the product of the other two. These medians follow whichever modes still carry the heat, so more scattering can raise them.", "Branches are counted from the lowest at each wavevector.", "The phonons' mesh has 315 wavevectors, and a listed mode's share of the heat is that of all its equivalent wavevectors together. The modes nearest Γ also stand for the longer waves that the mesh misses, so their shares, and those of the lowest frequencies, depend on the mesh. The four-phonon rates are sampled at random, so the lifetime and share of a mode that is scattered mostly that way can be far off.", "Tunnelling between branches is in the conductivity, and is left out of the shares of the heat and of the medians.", "An element's sites are numbered in the order in which the structure lists them.", "The heat capacity and the diffusivity too are the vibrations' alone.", "Wavevectors q are in the reciprocal axes of the conventional cell.", "The remaining notes are on the crystal's structure and ground state.", "r²SCAN can choose the wrong magnetic order, or give one to a crystal that really has none."], "caution": "Some of these results are doubtful; see the notes after them.", "values": {"conductivity_W_per_m_K": 1.6, "conductivity_by_axis_W_per_m_K": {"a": 1.6, "b": 1.5, "c": 1.7}, "isotopically_pure_conductivity_W_per_m_K": 1.6, "conductivity_in_100_nm_grains_W_per_m_K": 1.5, "conductivity_by_axis_within_one_100_nm_grain_W_per_m_K": {"a": 1.4, "b": 1.4, "c": 1.6}, "frequency_below_which_heat_is_carried_in_100_nm_grains_cm-1": {"50%": 61, "90%": 263}, "percent_of_heat_by_the_lowest_three_branches_in_100_nm_grains": 71, "lattice_thermal_diffusivity_mm2_per_s": 0.55, "isochoric_heat_capacity_MJ_per_m3_K": 2.94, "heat_carriers": {"median_free_path_nm": 14, "median_speed_km_per_s": 3.2, "median_lifetime_ps": 3.5, "percent_of_heat_capacity_that_carries_half_the_heat": 0.3}, "frequency_below_which_heat_is_carried_cm-1": {"50%": 54, "90%": 232}, "percent_of_heat_by_frequency_cm-1": {"0 to 50": 40, "50 to 100": 39, "100 to 150": 5, "150 to 200": 5, "200 to 250": 2, "250 to 300": 2, "300 to 350": 2, "over 350": 5}, "percent_of_heat_by_branch": {"1": 22, "2": 28, "3": 26, "4": 2, "5": 1, "6": 1, "7 to 60": 20}, "modes_that_carry_the_most_heat": [{"branch": 3, "at": "q = (0, 0, 1/5)", "equivalent_wavevectors": 2, "frequency_cm-1": 54, "speed_km_per_s": 6.1, "lifetime_ps": 6.4, "percent_of_heat": 5.1}, {"branch": 3, "at": "q = (1/9, 0, 0)", "equivalent_wavevectors": 2, "frequency_cm-1": 43, "speed_km_per_s": 6.3, "lifetime_ps": 7.9, "percent_of_heat": 4.7}, {"branch": 3, "at": "q = (0, 1/7, 0)", "equivalent_wavevectors": 2, "frequency_cm-1": 52, "speed_km_per_s": 5.9, "lifetime_ps": 5.2, "percent_of_heat": 3.7}, {"branch": 2, "at": "q = (0, 0, 1/5)", "equivalent_wavevectors": 2, "frequency_cm-1": 29, "speed_km_per_s": 3.5, "lifetime_ps": 12, "percent_of_heat": 3.1}, {"branch": 1, "at": "q = (0, 1/7, 0)", "equivalent_wavevectors": 2, "frequency_cm-1": 28, "speed_km_per_s": 3.3, "lifetime_ps": 12, "percent_of_heat": 2.8}, {"branch": 2, "at": "q = (1/9, 0, 0)", "equivalent_wavevectors": 2, "frequency_cm-1": 24, "speed_km_per_s": 3.6, "lifetime_ps": 13, "percent_of_heat": 2.5}, {"branch": 1, "at": "q = (0, 0, 1/5)", "equivalent_wavevectors": 2, "frequency_cm-1": 27, "speed_km_per_s": 3.2, "lifetime_ps": 11, "percent_of_heat": 2.3}, {"branch": 1, "at": "q = (1/9, 0, 0)", "equivalent_wavevectors": 2, "frequency_cm-1": 21, "speed_km_per_s": 3.3, "lifetime_ps": 13, "percent_of_heat": 2.2}], "heat_capacity_weighted_anharmonic_linewidth_percent_of_frequency": 7.1, "cubic_forces_at_classical_thermal_displacements_percent_of_harmonic": 22, "four_phonon_percent_of_heat_carrying_phonons_scattering": 19, "tunnelling_percent_of_conductivity": 41}, "structure": {"cell": {"a": 5.601, "b": 5.851, "c": 8.095, "alpha": 89.43, "beta": 89.76, "gamma": 89.95}, "sites": [["Ca", "1a", 0, 0, 0], ["Ca", "1h", 0.5, 0.5, 0.5], ["Ca", "2i", 0.0166, 0.553, 0.2445], ["La", "2i", 0.4868, 0.0577, 0.2521], ["Ru", "1b", 0, 0, 0.5], ["Ru", "1e", 0.5, 0.5, 0], ["O", "2i", 0.0992, 0.0545, 0.7285], ["O", "2i", 0.176, 0.2754, 0.43], ["O", "2i", 0.2221, 0.3158, 0.058], ["O", "2i", 0.2912, 0.8243, 0.4598], ["O", "2i", 0.3269, 0.7815, 0.0579], ["O", "2i", 0.3863, 0.5389, 0.772]], "relaxed_in": "r²SCAN", "starting_structure": "a calculated one from the Alexandria database"}, "ground_state": {"method": "r²SCAN", "program": "dft", "energy_above_hull_meV_per_atom": 0, "magnetic_order": "antiferromagnetic"}, "notes_on_the_results": {"notes": ["The conductivity would be 16% higher without four-phonon scattering, and unchanged in the relaxation-time approximation.", "Our own correction for the longest sound waves, which phono3py's mesh samples poorly, gives 12% of the conductivity.", "The grains' walls are taken to scatter every phonon. The conductivity in grains includes 0.66 W/(m K) of tunnelling, which was calculated again with the walls' scattering added to the modes' widths. The values by axis within one grain include tunnelling.", "Tunnelling isn't calculated again for the mean values without four-phonon scattering and with one isotope of each element, but is held at 0.66 W/(m K).", "By the fitted force constants, the lowest optical mode at Γ is 92 cm⁻¹, with 41% of its kinetic energy on Ca (38% on Ca3), 21% on Ru (14% on Ru2), 20% on O and 18% on La; and the lowest mode of the waves that double the cell, at q = (1/2, 0, 1/2), is 54 cm⁻¹, with 35% of its kinetic energy on Ca (22% on Ca3), 34% on O (12% on O2 and 10% on O1) and 31% on La. A mode can be low because its atoms are heavy, so these shares needn't show which atom is held most loosely.", "At 600 K its phonons are strongly damped. Heat then also shifts their frequencies, which is left out, and can change the value by a third or more.", "A separate calculation of its harmonic spectrum, by frozen waves, found no imaginary mode at its own wavevectors.", "The remaining notes are on the crystal's structure and ground state.", "Without a U, the gap in r²SCAN of a compound with moments on an open d shell can be several times too narrow.", "The ground state leaves out spin–orbit coupling, which is strong on Ru, and can change or remove the moments, and with them the order and any gap."]}, "run_times": {"this_property": ["Drawing of randomly displaced supercells: 4 s on 4 vCPUs (AMD EPYC).", "r²SCAN single point, 74 runs (spin-polarised): from 45 s (160 atoms, 2 k-points) to 6.8 min (200 atoms, 2×2×2 k-mesh) on 16 vCPUs (Intel Xeon), summing to 3.0 h.", "PBEsol+U single point, 2 runs (40 atoms, spin-polarised): 35 s (16 k-points) and 73 s (90 k-points) on 16 vCPUs (Intel Xeon).", "PBEsol+U relaxation (40 atoms, 16 k-points, spin-polarised, 6 steps): 44 s on 16 vCPUs (Intel Xeon).", "PBEsol+U single point with band energies, 2 runs (40 atoms, 90 k-points, spin-polarised): 91 s (bands at 14 k-points) and 98 s (bands at 79 k-points) on 16 vCPUs (Intel Xeon).", "PBEsol+U DFPT permittivity and Born charges with their ground state (40 atoms, 48 k-points, further k-points of its own for the field's response, spin-polarised): 8.9 min on 16 vCPUs (Intel Xeon).", "phono3py and FourPhonon, phonon Boltzmann transport with three-phonon scattering and randomly sampled four-phonon processes, after a fit of force constants to given forces (20 atoms, 315 three-phonon q-points): 15 min on 16 vCPUs (AMD EPYC).", "Together these used 56 vCPU-hours."]}}